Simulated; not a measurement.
{"formula": "Sc2Ge2O7", "space_group": "C2/m", "property": "Bader charges", "method": {"name": "r²SCAN, with Bader's analysis of the density", "program": "our DFT code", "known_error": "In our tests on over 100 crystals, our DFT code's and VASP's mean charges of an element differed by 0.01 e in the median, and by about 0.3 e at most, in perchlorates, where our DFT code's match a calculation with all the electrons."}, "notes": ["A Bader charge is not an oxidation state: in a salt it's usually smaller, and in an alloy it also counts how the atoms share the space.", "Our own script averages the atoms' charges, and gives any maximum of the density on a bond between two like atoms of a non-metal or metalloid to those atoms.", "The remaining notes are on the crystal's structure and ground state.", "The gap in r²SCAN is typically 20 to 30% too narrow, by our tests."], "values": {"mean_charges_e": {"Sc": 2.16, "Ge": 2.54, "O": -1.34}, "mean_basin_volumes_Å3": {"Sc": 8.9, "Ge": 7.1, "O": 15.0}}, "structure": {"cell": {"a": 6.567, "b": 8.7, "c": 4.921, "beta": 102.69}, "sites": [["Sc", "4g", 0, 0.3094, 0], ["Ge", "4i", 0.2368, 0, 0.4037], ["O", "2c", 0, 0, 0.5], ["O", "4i", 0.4128, 0, 0.7295], ["O", "8j", 0.2382, 0.1669, 0.2045]], "relaxed_in": "r²SCAN", "starting_structure": "a calculated one from the Open Quantum Materials Database"}, "ground_state": {"method": "r²SCAN", "program": "our DFT code", "energy_above_hull_meV_per_atom": 10, "magnetic_order": "none"}, "notes_on_the_results": {"notes": ["The remaining notes are on the crystal's structure and ground state.", "The crystal lies 10 meV per atom above another structure of this formula, one from the Materials Project in space group Fd-3m."]}, "run_times": {"this_property": ["Our DFT code, r²SCAN single point with Bader charges (11 atoms, 270 k-points): 12 s on 4 vCPUs (AMD EPYC)."]}}